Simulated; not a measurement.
{"property": "binding energies and charge levels of a defect pair", "host": "wurtzite ZnO", "formula": "ZnO", "space_group": "P6_3mc", "defect": "Ag on a site of Zn next to Si on a site of Zn", "symbol": "Ag_Zn–Si_Zn", "method": "The defects' values and the gaps are calculated by DFT, and not measured. The main ones are the hybrid HSE06's, with PBE0's and r²SCAN's beside them where those were obtained. The program is the DFT code, a plane-wave PAW code, at 420 eV, with one mean-value k-point in each supercell. In every functional the cell is held at r²SCAN's lattice, and the host's sites and the distances between them are r²SCAN's. At each charge r²SCAN relaxed many starts in the small cell (sites, bonds made or broken, spins and random moves), and the best of those in the main cell. HSE06 then relaxed the best few at the charges that might be stable, with further starts where a carrier might settle on one atom. PBE0, whose gap is wider, relaxed HSE06's lowest states again. Charged cells have Kumagai and Oba's correction (Phys. Rev. B 89, 195205), by our own code, with the static permittivity. Band edges are the perfect crystal's in the same functional, a hybrid's from a coarse mesh plus r²SCAN's change to a fine one, and they aren't shifted to the measured gap. As a check of the size, r²SCAN's lowest structures were relaxed again in the large cell. There is no spin–orbit coupling, dispersion term or vibrational energy. Each run's spin is collinear and fixed. Open shells with no net spin were tried only on dangling bonds in a covalent crystal, or where some moments had turned over by themselves. Holes on separate anions were mostly tried only with parallel spins, so their net spin is undecided.", "known_error": "Against 60 measured levels of pairs, most of them in Si and none a deep one in an oxide, this method's HSE06 missed by 0.09 eV on average and by at most 0.42, so close levels or spins may be in the wrong order, and 14 of the 60 came out metastable or at or beyond a band's edge. Against 18 measured binding energies HSE06 missed by 0.21 eV on average and by at most 0.74, nearly always binding too strongly. Other functionals' values weren't checked against measurements. Levels in wide-gap oxides and nitrides are probably less sure, since they move with the share of exact exchange. The large cell moved about 95% of r²SCAN's levels and bindings by 0.09 eV or less, though it tends to move a layered host's further. Searching 61 defects again, with three times the random moves, found a lower state in HSE06 for 5 of them, by 0.2 to 0.5 eV, and at 7 of 183 stable charges.", "definitions": "The two parts are nearest neighbours of their kinds of site, and an interstitial lies beside its partner or on an atom beside it. A binding energy is the separate parts' energy less the pair's, so it's positive where they attract. At a fixed charge the parts share it in the cheapest way that their counted states allow, which may leave a hole (h⁺) or an electron (e⁻) to the crystal. At a given Fermi level each has its own stable charge, and electrons come and go at that level. A neutral defect is the lowest of its neutral state and its charged ones with their carriers given to the crystal, at the band's edge or self-trapped. Each charge has the lowest sites, shape and spin that were found for it, so a level may join states on unlike sites. Levels are thermodynamic. Stable charges, structures and unlabelled values are HSE06's. A level at or just beyond an edge is of a localised state, and may lie inside the real gap, above all where HSE06's is too narrow. Another functional's values are for the same charges, from its own valence band, and may lie outside its own gap. They're left out where no such state was obtained in it, or its lowest isn't counted. A state isn't counted if a carrier has over 30% of its weight spread on the far half of the atoms, so shallow, hydrogen-like levels are missing, and such a donor or acceptor shows as charged across the gap. Nor is one in which the host breaks down at an extreme charge, by joining its anions with more holes than the parts bring or by further atoms leaving their sites, though most that have a milder charge's shape do count, as do most pairs with v_O at +2. Such states weren't searched in full. A state's energy is its cell's less the perfect cell's, with its electrons exchanged at the valence band's top and no reservoir for its atoms. Its nearest atoms are in Å from its middle. An atom's moment is the spin in its share of the cell, which can be a neighbour's dangling bond's. A small v is a vacancy.", "notes_with_values_in_HSE06_unless_they_name_another_method": [], "band_gap_eV": {"HSE06": 2.53, "PBE0": 3.21, "r2SCAN": 1.24}, "binding_energies": {"at_fixed_charge": [{"reaction": "Ag_Zn(0) + Si_Zn(+2) → Ag_Zn–Si_Zn(+2)", "binding_eV": {"HSE06": 0.4, "PBE0": 0.39, "r2SCAN": 0.42, "r2SCAN_in_the_large_cell": 0.41}}, {"reaction": "Ag_Zn(-1) + Si_Zn(+2) → Ag_Zn–Si_Zn(+1)", "binding_eV": {"HSE06": 1.15, "PBE0": 1.15, "r2SCAN": 1.12, "r2SCAN_in_the_large_cell": 1.09}}], "by_fermi_level_in_HSE06": [{"fermi_level": "the valence band's top", "reaction": "Ag_Zn(+1) + Si_Zn(+2) + e⁻ → Ag_Zn–Si_Zn(+2)", "binding_eV": {"HSE06": 0.12}}, {"fermi_level": "mid-gap", "reaction": "Ag_Zn(-1) + Si_Zn(+2) → Ag_Zn–Si_Zn(+1)", "binding_eV": {"HSE06": 1.15}}, {"fermi_level": "the conduction band's bottom", "reaction": "Ag_Zn(-1) + Si_Zn(+2) → Ag_Zn–Si_Zn(+1)", "binding_eV": {"HSE06": 1.15}}], "between_neutral_defects_in_HSE06": {"binding_eV": {"HSE06": 2.55}, "with_their_carriers_in_the_crystal": ["Ag_Zn–Si_Zn(+1)", "Si_Zn(+2)"]}, "further_apart_in_r2SCAN": {"charge": 1, "about": "Some pairings beyond nearest neighbours, on the nearest pair's kinds of site, each relaxed once at its spin, with no search. A negative energy means that it's bound more strongly.", "pairings": [{"sites_apart_Å": 4.56, "energy_above_the_nearest_pair_eV": {"r2SCAN": 0.4}}, {"sites_apart_Å": 4.56, "energy_above_the_nearest_pair_eV": {"r2SCAN": 0.42}}, {"sites_apart_Å": 4.56, "energy_above_the_nearest_pair_eV": {"r2SCAN": 0.47}}, {"sites_apart_Å": 4.56, "energy_above_the_nearest_pair_eV": {"r2SCAN": 0.48}}]}}, "stable_charges_in_HSE06": [2, 1], "charge_transition_levels": [{"transition": "(+2/+1)", "above_valence_band_eV": {"HSE06": 0.38, "PBE0": 0.74, "r2SCAN": -0.21, "r2SCAN_in_the_large_cell": -0.18}, "below_conduction_band_in_HSE06_eV": 2.15}], "parts_alone": {"Ag_Zn": {"stable_charges_in_HSE06": [1, 0, -1], "charge_transition_levels": [{"transition": "(+1/0)", "above_valence_band_eV": {"HSE06": 0.28, "PBE0": 0.62, "r2SCAN": -0.09, "r2SCAN_in_the_large_cell": -0.07}, "below_conduction_band_in_HSE06_eV": 2.25}, {"transition": "(0/-1)", "above_valence_band_eV": {"HSE06": 1.14, "PBE0": 1.5, "r2SCAN": 0.49, "r2SCAN_in_the_large_cell": 0.5}, "below_conduction_band_in_HSE06_eV": 1.39}]}, "Si_Zn": {"stable_charges_in_HSE06": [2], "charge_transition_levels": []}}, "states": [{"method": "HSE06", "charge": 3, "stable_for_fermi_levels_eV": null, "net_spin_μB": 0, "structure": "One Ag lies 0.57 Å from a 4-fold site of Zn, with 3 O at 1.96 to 2.06 Å. One Si lies on a 4-fold site of Zn, with 4 O at 1.63 to 1.67 Å. Those two atoms are 3.73 Å apart.", "energy_eV": {"HSE06": -1594.057}, "of_which_Kumagai_Oba_correction_eV": 1.768}, {"method": "HSE06", "charge": 2, "stable_for_fermi_levels_eV": [0.0, 0.38], "net_spin_μB": 1, "structure": "One Ag lies 0.37 Å from a 4-fold site of Zn, with 4 O at 2.06 to 2.57 Å. One Si lies on a 4-fold site of Zn, with 4 O at 1.63 to 1.67 Å. Those two atoms are 3.59 Å apart. Its largest moments, in μB, are 0.42 on Ag, 0.24 on O, 0.15 on O and 0.12 on O.", "energy_eV": {"HSE06": -1594.943}, "of_which_Kumagai_Oba_correction_eV": 0.859, "nearest_atoms": ["Ag -1.79 -0.01 0.10", "Si 1.79 0.01 -0.10", "O 0.52 -0.84 -0.67", "O 3.18 -0.73 -0.61", "O 1.75 1.59 -0.62", "O 1.78 0.03 1.57", "O -3.30 -0.99 -0.91", "O -1.40 0.10 2.15", "O -1.52 1.93 -0.73"], "next_state_found": {"method": "HSE06", "higher_by_eV": {"HSE06": 0.02}, "net_spin_μB": 1, "structure": "One Ag lies on a 4-fold site of Zn, with 4 O at 2.09 to 2.48 Å. One Si lies on a 4-fold site of Zn, with 4 O at 1.63 to 1.67 Å. Those two atoms are 3.42 Å apart. Its largest moments, in μB, are 0.41 on Ag, 0.27 on O, 0.15 on O and 0.10 on O."}}, {"method": "HSE06", "charge": 1, "stable_for_fermi_levels_eV": [0.38, 2.53], "net_spin_μB": 0, "structure": "One Ag lies on a 4-fold site of Zn, with 4 O at 2.21 to 2.43 Å. One Si lies on a 4-fold site of Zn, with 4 O at 1.63 to 1.66 Å. Those two atoms are 3.41 Å apart.", "energy_eV": {"HSE06": -1594.561}, "of_which_Kumagai_Oba_correction_eV": 0.254, "nearest_atoms": ["Ag -1.71 -0.02 0.03", "Si 1.71 0.02 -0.03", "O 0.48 -0.86 -0.63", "O 1.67 1.60 -0.56", "O 3.10 -0.72 -0.54", "O 1.66 0.04 1.63", "O -3.49 -1.06 -0.77", "O -1.58 0.06 2.29", "O -1.59 2.12 -0.73"], "next_state_found": {"method": "HSE06", "higher_by_eV": {"HSE06": 0.06}, "net_spin_μB": 0, "structure": "One Si lies on a 4-fold site of Zn, with 4 O at 1.63 to 1.67 Å. One Ag lies on a 4-fold site of Zn, with 4 O at 2.22 to 2.41 Å. Those two atoms are 3.40 Å apart."}}], "search": {"charges_tried": [-1, 0, 1, 2, 3, 4], "r2SCAN_relaxations_in_the_small_cell": 273, "r2SCAN_relaxations_in_the_main_cell": 19, "HSE06_relaxations": 9}, "host_crystal": {"lattice": "relaxed in r²SCAN", "primitive_cell_Å": ["3.2351 0.0000 0.0000", "-1.6176 2.8017 0.0000", "0.0000 0.0000 5.2112"], "atoms_Å": ["Zn 0.0000 1.8678 5.2096", "Zn 1.6176 0.9339 2.6040", "O 0.0000 1.8678 1.9767", "O 1.6176 0.9339 4.5823"], "static_permittivity_in_r2SCAN_xx_yy_zz": [8.8, 8.8, 9.7], "supercells": {"small": {"atoms": 72, "nearest_image_Å": 10}, "main": {"atoms": 140, "nearest_image_Å": 12.4, "matrix": [[2, 4, -1], [1, -3, -1], [-4, -3, -1]], "k_point": [0.23, -0.23, 0.25]}, "large": {"atoms": 280, "nearest_image_Å": 16}}}, "run_times": ["search of many r²SCAN relaxations, four at a time, in the small cell, 9 runs (72 atoms): 558 to 1,557 s each on 16 vCPUs (AMD EPYC).", "r²SCAN relaxation, in the main cell, 24 runs: 40 to 349 s each on 8 vCPUs (AMD EPYC).", "HSE06 band edges, in the primitive cell (4 atoms): 8 s on 32 vCPUs (AMD EPYC).", "r²SCAN band edges, in the primitive cell, 2 runs (4 atoms): 5 to 10 s each on 32 vCPUs (AMD EPYC).", "HSE06 relaxation, in the main cell, 10 runs: 5 to 19 s each on one H100.", "r²SCAN relaxation, in the large cell: 57 s on 32 vCPUs (AMD EPYC).", "r²SCAN relaxation, in the large cell, 2 runs: 6 to 10 s each on one H100.", "PBE0 relaxation, in the main cell, 3 runs: 5 to 9 s each on one H100.", "PBE0 band edges, in the primitive cell (4 atoms): 7 s on 32 vCPUs (AMD EPYC)."]}